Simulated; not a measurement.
{"formula": "TiTa2Rh", "space_group": "P4mm", "property": "relaxed structure and formation energy", "method": {"name": "r²SCAN", "program": "dft", "known_error": "On alloys and other crystals with few anions or none in our tests, it missed measured formation enthalpies by 0.05 eV per atom and volumes by 1.5% on average. Its competing phases and elements may have used any of our builds. Put on one zero, their energies agreed within 0.13 meV per atom in nine of ten, but about one magnetic run in fifty ended in another state."}, "notes": ["A learned potential took the relaxation's first steps, and DFT finished it. No distortion of lower symmetry was looked for, except any that an order of spins or orbitals brings, so the crystal may be unstable against one.", "The values with spin–orbit coupling rest on a further run, with no atom moved. All the others leave it out.", "The hull is built from a list of measured and predicted phases of these elements, in the same method. Most of those were relaxed by a learned potential and then loosely by DFT, which in a few left the potential's cell as it was.", "In our tests the cohesive energies of 22 transition metals missed by 0.4 eV per atom on average, and a compound carries its elements' errors in proportion.", "The states at the Fermi level are averaged over about 0.1 eV.", "A label such as Ta1 counts that element's sites, in the structure's order.", "The formation energy is relative to ω-Ti (lower in r²SCAN than its usual form), bcc Ta and fcc Rh.", "Our list of phases has no other structure of this formula, so none was compared."], "structure": {"cell": {"a": 3.176, "c": 6.519}, "sites": [["Ti", "1a", 0, 0, 0], ["Ta", "1a", 0, 0, 0.4847], ["Ta", "1b", 0.5, 0.5, 0.7478], ["Rh", "1b", 0.5, 0.5, 0.2427]], "relaxed_in": "r²SCAN", "before_relaxation": {"source": "a calculated one from the Alexandria database", "space_group": "P4mm", "cell": {"a": 3.2, "c": 6.522}, "sites": [["Ti", "1a", 0, 0, 0], ["Ta", "1a", 0, 0, 0.4865], ["Ta", "1b", 0.5, 0.5, 0.7488], ["Rh", "1b", 0.5, 0.5, 0.2427]]}}, "values": {"formation_energy_eV_per_atom": -0.379, "energy_above_hull_meV_per_atom": 55, "cohesive_energy_eV_per_atom": 6.89, "band_gap_eV": 0.0, "states_at_fermi_level_per_eV_per_atom": 0.56, "unenhanced_sommerfeld_coefficient_mJ_per_K2_per_mol_of_atoms": 1.31, "density_g_per_cm3": 12.94, "volume_Å3_per_atom": 16.44, "magnetic_order": "none", "formation_energy_with_spin_orbit_eV_per_atom": -0.383, "band_gap_with_spin_orbit_eV": 0.0, "states_at_fermi_level_with_spin_orbit_per_eV_per_atom": 0.56, "dimensions_of_bonding": 3, "is_polar": true, "nearest_neighbours_Å": {"Ta–Rh": 2.75, "Ti–Rh": 2.75, "Ti–Ta": 2.78}, "neighbours": {"Ti": "4 Rh at 2.75 Å, 6 Ta (4 at 2.78, 1 at 3.16 and 1 at 3.36 Å) and 4 Ti at 3.18 Å", "Ta1": "4 Rh at 2.75 Å, 8 Ta (4 at 2.83 and 4 at 3.18 Å) and 2 Ti at 3.16 and 3.36 Å", "Ta2": "4 Ti at 2.78 Å, 8 Ta (4 at 2.83 and 4 at 3.18 Å) and 2 Rh at 3.23 and 3.29 Å", "Rh": "6 Ta (4 at 2.75, 1 at 3.23 and 1 at 3.29 Å), 4 Ti at 2.75 Å and 4 Rh at 3.18 Å"}, "lowest_mixture_of_other_formulas": [{"formula": "Ta5Rh", "space_group": "C2/m", "share_of_atoms": 0.375, "formation_energy_eV_per_atom": -0.247, "structure_is_from": "Alexandria"}, {"formula": "Ti2Rh", "space_group": "I4/mmm", "share_of_atoms": 0.375, "formation_energy_eV_per_atom": -0.667, "structure_is_from": "the Materials Project"}, {"formula": "Ta3Rh", "space_group": "Pm-3n", "share_of_atoms": 0.25, "formation_energy_eV_per_atom": -0.364, "structure_is_by_analogy": true}], "energy_above_that_mixture_meV_per_atom": 55}, "notes_on_the_results": {"notes": ["No lower state came from starting with parallel or opposed spins."]}, "run_times": {"relaxation_and_ground_state": ["The learned potential PET-MAD, first guess at the structure, which DFT may not use (4 atoms): 13 s on 4 vCPUs (AMD EPYC).", "r²SCAN single point, 10 runs: from 7 s (4 atoms, 512 k-points, light settings) to 23 s (8 atoms, 256 k-points, spin-polarised, light settings) on 4 vCPUs (AMD EPYC), summing to 2.1 min.", "r²SCAN relaxation (4 atoms, 576 k-points, 6 steps): 12 s on 4 vCPUs (AMD EPYC).", "r²SCAN relaxation (4 atoms, 3,150 k-points, 5 steps): 13 s on 16 vCPUs (AMD EPYC).", "r²SCAN single point with band energies (4 atoms, 648 k-points, bands at 288 k-points): 14 s on 4 vCPUs (AMD EPYC).", "r²SCAN single point with density of states (4 atoms, 1,944 k-points): 22 s on 4 vCPUs (AMD EPYC).", "r²SCAN+SOC single point with density of states (4 atoms, 1,944 k-points): 16 s on 16 vCPUs (AMD EPYC).", "Together these used 20 vCPU-minutes."]}}